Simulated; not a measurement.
{"formula": "SiB6", "space_group": "Pm-3m", "property": "relaxed structure and ground state", "method": {"name": "SCAN", "program": "VASP 6.6.1", "in_general": "The crystal is relaxed with density functional theory in VASP, a plane-wave PAW code, using SCAN, a meta-GGA functional, with spin. DFT starts from a learned potential's guess (PET-MAD or PET-OMat) where that lies near the starting structure, and from the starting structure too where the guess goes far. A few collinear magnetic orders are tried wherever a moment survives, and the relaxation keeps the starting symmetry unless such an order lowers it. All this is at 0 K, for perfectly ordered crystals, without zero-point energy, spin–orbit coupling, a Hubbard U or long-range dispersion forces. VASP gives the energies, forces and stresses, and our own optimiser moves the atoms and the cell, with the stress corrected for the finite cutoff."}, "caution": "Some of these results are doubtful; see the notes after them.", "structure": {"cell": {"a": 4.116}, "sites": [["Si", "1a", 0, 0, 0], ["B", "6f", 0.2001, 0.5, 0.5]], "relaxed_in": "SCAN", "starting_structure": "a calculated one from the Materials Project", "before_relaxation": {"space_group": "Pm-3m", "cell": {"a": 4.134}, "sites": [["Si", "1a", 0, 0, 0], ["B", "6f", 0.2, 0.5, 0.5]]}}, "values": {"volume_Å3_per_atom": 9.96, "density_g_per_cm3": 2.21, "formation_energy_eV_per_atom": 0.514, "band_gap_eV": 0.09, "least_direct_gap_eV": 0.8, "magnetic_order": "none"}, "notes_on_the_results": {"notes": ["Relaxed SiB₆: space group Pm-3m, 7 atoms in the primitive cell, 9.96 Å³ per atom, 2.21 g/cm³", "Neighbours: Si has 24 B at 3.02 Å. B has 5 B (1 at 1.65 and 4 at 1.75 Å).", "Formation energy: 0.514 eV per atom, from Si (space group Fd-3m) and α-rhombohedral B (space group R-3m).", "Magnetism: no moments survive from a start with parallel spins.", "Band gap (SCAN): 0.09 eV, indirect, from X to M. The least direct gap is 0.80 eV, at X."], "on_the_method": {"caveats": ["This cubic structure comes from an early report, and calculations find it mechanically unstable. Real SiB₆ is a far larger, disordered orthorhombic crystal."]}}, "run_times": {"this_calculation": ["The learned potential PET-MAD, first guess at the structure, which DFT may not use (7 atoms): 17 s on 4 vCPUs (AMD EPYC).", "VASP, SCAN single point (7 atoms, 5×5×5 k-mesh, spin-polarised, light settings): 20 s on 4 vCPUs (AMD EPYC).", "The learned potential PET-OMat, finite-difference Hessian to precondition DFT's relaxation, 3 runs (7 atoms): 8 to 13 s each on 4 vCPUs, summing to 31 s.", "VASP, SCAN relaxation, 3 runs (7 atoms, 3 steps): from 43 s (128 k-points) to 54 s (7×7×7 k-mesh) on 4 vCPUs (AMD EPYC), summing to 2.4 min.", "VASP, SCAN single point with band energies (7 atoms, 7×7×7 k-mesh, bands at 109 k-points): 93 s on 4 vCPUs (AMD EPYC).", "Together these used 20 vCPU-minutes."]}}